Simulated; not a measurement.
{"formula": "Nb2Mo2C3", "space_group": "C2/m", "property": "Bader charges", "method": {"name": "r²SCAN, with Bader's analysis of the density", "program": "our DFT code", "known_error": "In our tests on over 100 crystals, our DFT code's and VASP's mean charges of an element differed by 0.01 e in the median, and by about 0.3 e at most, in perchlorates, where our DFT code's match a calculation with all the electrons."}, "notes": ["Sites are numbered by element in the order of the structure's list, and are given only where an element's atoms differ by 0.05 e or more.", "A Bader charge is not an oxidation state: in a salt it's usually smaller, and in an alloy it also counts how the atoms share the space.", "Our own script averages the atoms' charges, and gives any maximum of the density on a bond between two like atoms of a non-metal or metalloid to those atoms.", "Electrons between the atoms, as in an electride, count as an atom's unless the density has a maximum there."], "structure": {"cell": {"a": 10.404, "b": 3.116, "c": 5.381, "beta": 103.52}, "sites": [["Nb", "4i", 0.3779, 0, 0.132], ["Mo", "4i", 0.1418, 0, 0.3564], ["C", "2a", 0, 0, 0], ["C", "4i", 0.2484, 0, 0.753]], "relaxed_in": "r²SCAN", "starting_structure": "a calculated one from the Open Quantum Materials Database"}, "values": {"mean_charges_e": {"Nb": 1.64, "Mo": 0.92, "C": -1.71}, "charges_of_unlike_sites_e": {"C1": -1.79, "C2": -1.66}, "mean_basin_volumes_Å3": {"Nb": 12.2, "Mo": 14.5, "C": 10.5}}, "ground_state": {"method": "r²SCAN", "program": "our DFT code", "energy_above_hull_meV_per_atom": 40, "magnetic_order": "none"}, "run_times": {"this_property": ["Our DFT code, r²SCAN single point with Bader charges (7 atoms, 1,024 k-points): 21 s on 4 vCPUs (AMD EPYC)."]}}